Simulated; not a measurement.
{"fragment": "Al(acac)", "formula": "AlC5H7O2", "abbreviations": {"acac": "acetylacetonate, C5H7O2"}, "face": "Ni₂Al₃(10-11)", "about": "Part of a network of reactions for the thermal atomic layer deposition of Ni2Al3 on itself. The slab was cut from the crystal at rev-vdW-DF2's lattice (a = 4.023, c = 4.895 Å), and is 8.5 Å thick, with its lowest 56% of atoms held and Al outermost. In rev-vdW-DF2 it had the lowest surface energy of 27 endings of 9 low-index faces that aren't polar, each in its smallest cell, at chemical potentials midway between those of the film's equilibria with its two neighbouring solids. In rev-vdW-DF2's tests of this slab with Cl, CO and an adatom, a finer k-mesh than the energies' moved an energy of adsorption by up to 0.01 eV (0.9%), a wider cell (where the site was the same) by 0.01 eV (0.9%), and more held layers by 0.04 eV (2.9%), where the percentages are of those energies' mean size.", "method": "Plane-wave PAW DFT. rev-vdW-DF2 made the structures and vibrations, from starts that learned potentials proposed, and r²SCAN+rVV10, optB88-vdW and RPBE are single points on those structures. optB88-vdW is close kin to rev-vdW-DF2, so their agreement shows little, and RPBE has no dispersion, so it binds large fragments too weakly. A star marks what is adsorbed. Each fragment is alone in its cell on a clean face, where a film that grows is crowded and rough. Energies are electronic, with no zero-point energy unless they say so. The slab is Al60Ni30, with its lowest 50 atoms held, in a cell of 1.21 nm² by 25 Å, with a dipole correction. Its k-mesh is 2×2 shifted for structures and 3×3 for energies, which are extrapolated from a Gaussian smearing of 0.2 eV. Each energy had a search for lower electronic states. rev-vdW-DF2's also tested for a magnet, and the other methods have spin only where it found one. Free molecules and solids were relaxed in rev-vdW-DF2 too, in cells and meshes of their own, and each method has one cutoff for them and the slab. Atoms count as bonded within 1.22 times the sum of their covalent radii plus 0.1 Å, and hollows of different stacking aren't told apart. Wavenumbers are with the slab held still, so by the reduced mass the stretch of a bond to one of its atoms is too low, by up to about half where that atom is much the lighter.", "search": "The learned potential PET-MAD relaxed 112 starts, which were made by docking it at random sites. It then tried 96 changes to the lowest. Another learned potential relaxed 144 more starts. DFT relaxed 5 of the proposed structures.", "known_errors": ["Against 9 binding energies of H, O and small molecules on Ru, Rh and Ir, derived from measurements, the mean absolute error was 0.33 eV (29% of the mean size) in rev-vdW-DF2, 0.49 (43%) in r²SCAN+rVV10, 0.33 (29%) in optB88-vdW and 0.29 (25%) in RPBE. In rev-vdW-DF2, all of them were too strong. RPBE's error is mostly that of NH₃ and two alkanes, which it binds too weakly or not at all. In rev-vdW-DF2, 7 differences between them of over 0.2 eV (0.61 on average) were 25% off, and 100% had the right sign. So rev-vdW-DF2 missed our pass mark (0.2 eV and 25%, with differences under 50% off and 85% right in sign). Trends between faces are barely tested. No measured case had a halogen, a precursor or a large ligand, or was on Mo or a compound.", "In all 26 whole reactions that were checked against tabulated enthalpies (of metal halides, carbonyls and RuO₄), all four methods put the way from the gaseous precursor to the film too far uphill, by a mean 1.6 to 1.9 eV a molecule (47% to 57% of the mean size). Their spread doesn't show this error, and how it's shared among the steps is unknown.", "A random 75 early fragments were searched again, about three times as hard and from another seed. In rev-vdW-DF2 that found a state over 0.1 eV lower (3% of a mean formation energy) in 6 of them, by at most 0.8 eV. The larger ones among them had had about 50 to 65 starts on PET-MAD, where later ones have 112."], "first_starts_that_became_something_else_on_PET-MAD": {"AlO(CH3CCHC(CH3)O)*": 2, "Al(cyclo[C(CH3)(O)C(CH3)(O)CH])*": 1}, "formation_energy_eV": {"reaction": "Al(solid) + 5 CH4(g) + 2 H2O(g) → Al(acac)* + 8.5 H2(g)", "rev-vdW-DF2": 2.35, "r²SCAN+rVV10": 3.07, "optB88-vdW": 1.93, "RPBE": 4.69, "range": "2.76 eV, 92% of their mean size (1.14 eV without RPBE)", "signs": "agree"}, "in_rev-vdW-DF2": {"bonded": "Al to 2 Al; O to 1 Al (×2); C to 1 Al", "bonds_to_the_slab_Å": {"Al1–Al(s)": [2.83, 2.87], "O7–Al(s)": [1.9], "C10–Al(s)": [2.14], "O15–Al(s)": [1.87]}, "own_bonds_Å": {"C2–C6": 1.49, "Al1–O7": 1.94, "C6–O7": 1.41, "C6–C8": 1.35, "C8–C10": 1.48, "C10–C11": 1.52, "Al1–O15": 1.88, "C10–O15": 1.49}, "bader_charge_e": -1.62, "bader_charges_e": {"Al1": 0.99, "C2": 0.04, "C6": 0.36, "O7": -1.46, "C8": -0.06, "C10": -0.11, "C11": 0.03, "O15": -1.45}, "work_function_eV": {"clean": 3.87, "with_it": 3.64}, "largest_move_of_a_slab_atom_Å": 0.43, "poses_and_their_eV_above_it_on_the_structures_mesh": [["Al to 2 Al; O to 1 Al (×2); C to 1 Al", 0.0], ["Al to 3 Al; C to 1 Al; O to 1 Al (×2)", 0.07], ["Al to 2 Al; C to 1 Al; O to 1 Al (×2)", 0.08], ["Al to 3 Al; C to 1 Al; O to 1 Al (×2)", 0.13], ["Al to 3 Al; O to 1 Al (×2); C to 1 Al", 0.13]], "structure_Å": "Al1 0.00 0.00 2.31; C2 -2.15 -3.08 3.51; H3 -3.01 -3.27 2.84; H4 -2.46 -2.32 4.24; H5 -1.91 -4.01 4.04; C6 -0.98 -2.60 2.72; O7 -1.26 -1.43 1.97; C8 0.28 -3.11 2.77; H9 0.39 -4.01 3.38; C10 1.51 -2.63 2.13; C11 2.71 -2.75 3.06; H12 2.87 -3.80 3.34; H13 3.63 -2.38 2.56; H14 2.57 -2.15 3.98; O15 1.37 -1.18 1.79; Al(s) 0.47 1.78 0.11; Al(s) 1.38 -0.76 -0.04; Al(s) -1.60 -1.73 0.13; Al(s) 1.81 -3.60 0.25"}, "run_times": ["a search for a fragment's poses with the learned potential PET-MAD (105 atoms): 921 s on 16 vCPUs (AMD EPYC).", "relaxations with a learned potential, and not DFT (105 atoms): 32 s on one shared H100.", "rev-vdW-DF2 relaxation of a slab, 6 runs (90 to 105 atoms): 31 to 486 s each on 16 vCPUs (AMD EPYC, Intel Xeon).", "rev-vdW-DF2 single point on a slab, with a search for lower electronic states, 4 runs (90 to 105 atoms): 43 to 650 s each on 16 vCPUs (AMD EPYC, Intel Xeon).", "r²SCAN+rVV10 single point on a slab, with a search for lower electronic states, 2 runs (90 to 105 atoms): 135 to 167 s each on 16 vCPUs (AMD EPYC).", "optB88-vdW single point on a slab, with a search for lower electronic states, 2 runs (90 to 105 atoms): 32 to 49 s each on 16 vCPUs (AMD EPYC).", "RPBE single point on a slab, with a search for lower electronic states, 2 runs (90 to 105 atoms): 42 to 86 s each on 16 vCPUs (AMD EPYC, Intel Xeon).", "rev-vdW-DF2 force constants of an adsorbate by finite differences in the DFT code, 3 runs (105 atoms): 405 to 487 s each on 16 vCPUs (AMD EPYC)."]}